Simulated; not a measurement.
{"formula": "NbCr2", "space_group": "Fd-3m", "property": "phonon-limited electrical resistivity", "method": {"name": "Harmonic phonons and their coupling to the electrons by linear response in r²SCAN, without spin–orbit coupling, and then the Boltzmann equation, whose result our own script scales to the converged plasma energy", "program": "dft", "known_error": "In our tests it gave 0.35 to 1.6 times the measured resistivities of 37 compounds, and typically 0.85 times."}, "notes": ["The mesh of phonons stands for a supercell 12 Å wide. The electrons' smearing of 0.4 eV, with which the phonons were calculated, can hide a weak charge-density wave. For the sums over the Fermi surface, the phonons and their coupling were interpolated onto a much denser mesh.", "Spin fluctuations are left out, and if they are strong here they would add to the resistivity.", "In our tests on 20 superconductors, λ in r²SCAN was typically 1.5 times the value inferred from experiment.", "The remaining notes are on the crystal's structure and ground state.", "r²SCAN puts the magnetic metals Cr, Fe and Co too low in energy beside many of their compounds, so one that has been made can seem unstable, most of all where that element is among its competing phases."], "caution": "Some of these results are doubtful; see the notes after them.", "structure": {"origin_choice": 2, "cell": {"a": 6.914}, "sites": [["Nb", "8a", 0.125, 0.125, 0.125], ["Cr", "16d", 0.5, 0.5, 0.5]], "relaxed_in": "r²SCAN", "starting_structure": "a measured one from the Crystallography Open Database"}, "values": {"resistivity_300K_microohm_cm": 57, "resistivity_rise_300K_percent_per_K": 0.38, "resistivity_77K_microohm_cm": 6.9, "resistivity_of_8nm_wire_along_best_of_three_axes_300K_microohm_cm": 71, "current_weighted_mean_free_path_300K_nm": 2.3, "drude_lifetime_300K_fs": 5.3, "electronic_thermal_conductivity_by_wiedemann_franz_300K_W_per_m_K": 13, "plasma_energy_eV": 4.0, "root_mean_square_fermi_speed_1e6_m_per_s": 0.28, "states_of_both_spins_at_fermi_level_per_eV_per_atom": 1.13, "electron_phonon_coupling_lambda": 0.95, "transport_electron_phonon_coupling": 0.94, "phonon_energy_below_which_half_of_the_transport_coupling_lies_meV": 21, "phonon_energy_below_which_half_of_the_resistivity_at_77K_lies_meV": 18}, "ground_state": {"method": "r²SCAN", "program": "dft", "energy_above_hull_meV_per_atom": 151, "magnetic_order": "none"}, "notes_on_the_results": {"notes": ["The density of states is averaged over much less than 0.1 eV, and a mean over that range differs from it.", "In μΩ cm, the resistivity is 1207 times the transport coupling, λ_tr, over the square of the plasma energy in eV, times 0.93 for how fully 300 K excites the phonons, and times 0.88 for the rest: the current favours the states that scatter least, and the bands change within kT of the Fermi level. The rise with temperature and the value at 77 K are by Ziman's formula, which at 77 K lay 10 to 80% above the full Boltzmann equation in our tests.", "The mean free path is so short that a real crystal's resistivity would begin to saturate, below the value given. The wire is a square one along an edge of the cubic cell, whose walls scatter every electron diffusely. Wires in other directions may differ: in our two tests on cubic metals, they gave up to 7% more in NiAl, and about twice as much in ReO₃.", "The mean free path isn't scaled to the converged plasma energy, and its convergence with the mesh for the Fermi surface wasn't checked. With an eighth of the points on the mesh for the Fermi surface, the resistivity comes out within 1%, and the wire's differs by under 1%. The full mesh's density of states is within 3% of the converged one. The phonons' own mesh wasn't refined. At q = (0.5, 0.5, 0.5) in the reciprocal axes of the cell that is given, where a distortion would double the primitive cell, the phonons are merely interpolated, so an instability there could be missed."]}, "run_times": {"this_property": ["r²SCAN single point, 2 runs (6 atoms): 4 s (5×5×5 k-mesh) and 5 s (10×10×10 k-mesh) on 4 vCPUs (AMD EPYC).", "r²SCAN relaxation (6 atoms, 8×8×8 k-mesh, 3 steps): 5 s on 4 vCPUs (AMD EPYC).", "r²SCAN DFPT electron–phonon coupling with its ground state, Boltzmann resistivity and Eliashberg equations (6 atoms, 432 k-points, 16-point q-mesh, 8,192-point fine k- and q-mesh): 14 min on 16 vCPUs (AMD EPYC).", "Together these used 3.6 vCPU-hours."]}}